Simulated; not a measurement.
{"formula": "Tl2HgSiSe4", "space_group": "I-42m", "property": "orbital make-up of the electronic states", "method": {"name": "r²SCAN+rVV10, with Löwdin's projections of the states", "program": "our DFT code", "known_error": "In our tests on 61 crystals, our DFT code and VASP agreed within 0.05 eV on a centre and 1 point on a share nine times in ten, but another choice of orbitals often changes a share by 10 to 60% of itself, and typically moves a centre by 0.1 eV, or by 0.3 for an early metal's d and 0.7 for a metal's p."}, "notes": ["Our DFT code projects the states on free atoms' orbitals, made orthogonal by Löwdin's method, and our own script averages over energy, so counts and shares are approximate.", "A shell's centre is the mean energy of the middle 80% of its filled states, over all its element's atoms, and its marks are the means around their 10% and 90% points. Its count includes its share of the bonds, so a formally empty shell has one too.", "Energies are from the valence-band top, and states are counted down to −17 eV. A shell may have gaps between its marks, so its centre is a mean and needn't be a level. Weight in a distant band can pull a mark far out, and the centre too.", "The shares of the highest filled and the lowest empty state are means over any states that are degenerate with them. Those within 0.3 eV can differ, since a flatter band nearby can outweigh that state.", "The rest of the states lies in shells that aren't named, such as most elements' outer s, or in no orbital, as between the atoms. Most metals' empty p shells aren't projected on, so their neighbours' counts and shares take in part of that weight.", "These states are calculated without spin–orbit coupling, which would split Hg 5d, Se 4p and Tl 6p.", "The remaining notes are on the crystal's structure and ground state.", "Without spin–orbit coupling, a narrow gap in r²SCAN+rVV10 of a compound of Sb, Te, Hg or Tl can be too wide as well as too narrow.", "With spin–orbit coupling a gap in r²SCAN+rVV10 is usually too narrow, so it needn't be nearer the real one than the gap without."], "values": {"filled_shells": {"Tl 6s": {"electrons_per_atom": 1.8, "centre_eV": -4.51, "lower_mark_eV": -6.6, "upper_mark_eV": -1.0}, "Tl 6p": {"electrons_per_atom": 1.1, "centre_eV": null, "lower_mark_eV": null, "upper_mark_eV": -1.3}, "Hg 5d": {"electrons_per_atom": 10.0, "centre_eV": -6.66, "lower_mark_eV": -7.0, "upper_mark_eV": -5.5}, "Si 3p": {"electrons_per_atom": 2.3, "centre_eV": null, "lower_mark_eV": null, "upper_mark_eV": -2.8}, "Se 4p": {"electrons_per_atom": 4.6, "centre_eV": -2.4, "lower_mark_eV": -5.9, "upper_mark_eV": -0.7}}, "shares_within_0.3_eV_of_the_valence_band_top_percent": {"Se 4p": 72, "Tl 6s": 23, "Hg 5d": 1, "Tl 6p": 1, "the rest": 2}, "shares_within_0.3_eV_of_the_conduction_band_bottom_percent": {"Tl 6p": 70, "Se 4p": 10, "Si 3p": 3, "Tl 6s": 1, "the rest": 16}, "shares_of_the_highest_filled_state_percent": {"Se 4p": 69, "Tl 6s": 27, "Hg 5d": 1, "the rest": 3}, "shares_of_the_lowest_empty_state_percent": {"Tl 6p": 77, "Se 4p": 5, "Si 3p": 3, "the rest": 14}}, "structure": {"cell": {"a": 7.969, "c": 6.744}, "sites": [["Tl", "4c", 0, 0.5, 0], ["Hg", "2a", 0, 0, 0], ["Si", "2b", 0, 0, 0.5], ["Se", "8i", 0.1627, 0.1627, 0.294]], "relaxed_in": "r²SCAN+rVV10", "starting_structure": "a calculated one from the Materials Project"}, "ground_state": {"method": "r²SCAN+rVV10", "program": "our DFT code", "energy_above_hull_meV_per_atom": 0, "magnetic_order": "none"}, "notes_on_the_results": {"notes": ["Part of Tl 6p lies far down, among the s bands, which pull its lower mark down to −13.2 eV, and can pull its centre too, which comes out at −4.49 eV, so neither is given as a value.", "Part of Si 3p lies far down, among the s bands, which pull its lower mark down to −13.0 eV, and can pull its centre too, which comes out at −6.09 eV, so neither is given as a value."]}, "run_times": {"this_property": ["Our DFT code, r²SCAN+rVV10 single point with density of states (8 atoms, 5×5×5 k-mesh, 11×11×11 k-mesh for the density of states): 22 s on 16 vCPUs (AMD EPYC)."]}}